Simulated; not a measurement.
{"title": "Co-reactant's ligand exchange, on α-cristobalite SiO₂(101) with 4.9 single silanols per nm²: first Ge(OEt)₄ binds at O–H and loses OEt as EtOH; and in this step H₂O replaces the grafted group's OEt with OH, releasing EtOH", "sort": "co-reactant's ligand exchange", "process": "Steps of this sort occur in a co-reactant's half-cycle of atomic layer deposition. These molecules and this surface are one of many combinations that were calculated for comparison, and need not be a working process.", "equation": "O–Ge(OEt)₃* + H₂O → O–Ge(OH)(OEt)₂* + EtOH", "notation": "A star marks what is bound to the surface. The atoms before a grafted atom count the surface's hydrogens that its ligands have taken, and it may be bonded to more. OEt is ethoxo.", "surface": "α-cristobalite SiO₂(101) with 4.9 single silanols per nm², carrying the product of O–H* + Ge(OEt)₄ → O–Ge(OEt)₃* + EtOH. Its Ge atom is bonded to one O of the face's own", "molecules": ["Ge(OEt)₄, tetraethoxygermane", "H₂O, water", "EtOH, ethanol"], "series": [{"series": "on α-cristobalite SiO₂(101) with 4.9 single silanols per nm²: first M(OEt)₄ binds at O–H and loses OEt as EtOH; and in this step H₂O replaces the grafted group's OEt with OH, releasing EtOH", "what_changes": "the central atom M", "here": "Ge"}, {"series": "on α-cristobalite SiO₂(101) with 4.9 single silanols per nm²: first GeL₄ binds at O–H and loses L as HL; and in this step H₂O replaces the grafted group's L with OH, releasing HL", "what_changes": "the ligand L", "here": "OEt"}, {"series": "on α-cristobalite SiO₂(101) with 4.9 single silanols per nm²: first Ge(OEt)₄ binds at O–H and loses OEt as EtOH; and in this step HY replaces the grafted group's OEt with Y, releasing EtOH", "what_changes": "the molecule HY", "here": "H₂O"}, {"series": "on α-cristobalite SiO₂(101) with 4.9 single silanols per nm²: first Ge(OEt)₄ binds at O–H and loses OEt as EtOH; and in this step H₂O replaces the grafted group's OEt with OH, releasing EtOH, with or without a helper, whose own adsorption counts in energies from the gas", "what_changes": "the helping molecule", "here": "none"}], "method": {"slab": "The slab was cut from the bulk crystal, with two sheets of tetrahedra. Its lowest layers are held at the bulk's places, and their cut bonds are capped with H. Its top was annealed with the learned potential PET-MAD-S 1.6, and r²SCAN+rVV10 then chose among several forms. The cell has r²SCAN+rVV10's own lattice constants. For this record DFT relaxed all but the 40 held atoms of the slab's 136 (GeSi₃₂C₆H₃₀O₆₇), in a periodic cell of 12.86 by 12.86 Å at 99° (1.63 nm²) that is 27.5 Å high. Any DFT that went into making the slab beforehand, as for its lattice constants, was done in our DFT code, another plane-wave PAW code.", "dft": "Plane-wave PAW DFT in VASP 6.6.1, with a cutoff of 500 eV, the Γ point alone, Gaussian smearing of 0.01 eV and a dipole correction. Each gas is one molecule in a box, at the same cutoff. The PAW datasets are VASP's C_GW_new, Ge_d, H_GW, O_GW_new and Si, whose projectors are applied in real space on slabs. Structures were converged on r²SCAN+rVV10's own forces, to 0.03 eV/Å unless a doubt says otherwise, by our optimiser, in which a learned potential only chooses the next point. Each energy is then a single point from a fresh start, with its total moment held at a whole number. Where a closed shell on a slab had orbitals that polarise easily, or a narrow gap, a start with opposed moments was tried too, and a triplet if that won, if the gap was narrow or, in r²SCAN+rVV10, if one atom had filled and empty levels close together. A molecule with a small gap was tried at other total moments. Other methods began from r²SCAN+rVV10's moments, and on a slab kept an open shell's total. The lowest state is given, and that search can miss a lower one. The values in HSE06-D3(BJ), rev-vdW-DF2 and RPBE are such single points on r²SCAN+rVV10's structures, and not those methods' own minima or saddles. RPBE has no dispersion term, so can put a state that dispersion binds, as it does a large adsorbed molecule, far too high. Short launches in RPBE start each run, seed its spins, and print the charges of r²SCAN+rVV10's orbitals, which they then hold still. Their energies and forces, of which VASP can warn, aren't used.", "search": "Paths were searched with the potential PET-MAD (PET-MAD-S 1.6, learned from r²SCAN without spin), with D3(BJ) added. From 7 choices of reacting atoms it relaxed 256 poses with the bonds half made, tried to climb from 34 of them to saddles, and drove the bonds from 20 other starts, and found 47 paths, repeats included. The choices were of these sorts: at the grafted Ge, with the molecule's hydrogen going straight to the OEt; at the grafted Ge, with the molecule's proton passed on by an OH bonded to one Si. A second learned potential made 171 further searches for saddles and relaxed 200 poses of the adsorbed gas. The path that is given began as the second potential's proposal. 7 of the lowest paths were then tried in DFT. The record gives one that runs downhill from the gas if there is one, and otherwise the lowest, preferring those without side reactions. Each saddle has a negative curvature in DFT, and was followed down on both sides. A lower path, or another reaction altogether, may exist. Any barrier between the gas and the path's start wasn't searched for in DFT.", "clusters": "A value “on a cluster” is the slab's in HSE06-D3(BJ), plus the named method's less HSE06-D3(BJ)'s on C2H14GeO6Si, which is cut from each structure around the reacting atoms, with H on its 6 cut bonds. A gas is its own cluster. Those runs are PySCF's, all-electron and scalar-relativistic (X2C), with density fitting and no counterpoise correction. The functionals are in x2c-TZVPPall with added diffuse functions, and the VV10 and rVV10 terms are evaluated on densities that were converged without them. CCSD(T) is on restricted Hartree–Fock orbitals in x2c-TZVPPall, with a frozen core, and without the empty natural orbitals that MP2 and HSE06 hardly fill. MP2 adds those orbitals and the step to x2c-QZVPPall with diffuse functions, without extrapolating. Whatever the cluster leaves out, such as most of a molecule's binding by dispersion, stays the hybrid's. As a test of the cut, the change from r²SCAN+rVV10 to HSE06-D3(BJ) in the barrier differs by 0.04 eV between cluster and slab, or 5% of that value. In six other cases, ωB97M-V's values on a cluster lay a mean 0.07 eV (6%) from its values on the whole slab in our DFT code, mostly binding more, and 0.19 eV (25%) for one adsorption.", "zero_point_terms": "They are harmonic, from the vibrations of 18 atoms at and around the reacting bonds, with all the others held. Each is for r²SCAN+rVV10's own states, and needn't suit a method whose value is between others. DFT's are from central differences of 0.03 Å, which soften the turning of an X–H, so that a free H₂'s or HF's reads up to about 200i cm⁻¹. "}, "known_errors": ["This sort of step missed our check against measurements. Against 4 measured apparent activation energies, of silanes with silica's OH and of water with Al–CH₃, with zero-point terms added, r²SCAN+rVV10 was off by 0.27 eV on average (31% of their mean size), and too low in 2. On the same structures the error was 0.26 eV (30%) in HSE06-D3(BJ), 0.28 eV (33%) in rev-vdW-DF2, 0.48 eV (56%) in RPBE. Of 5 differences over 0.3 eV between those cases, r²SCAN+rVV10 had the right sign in 3, and was off by 0.45 eV (55%) on average. One reference was measured in supercritical CO₂, and one is our slope through two measured rates. No barrier of a metal precursor, or on a nitride, was checked. As a rough test of energies, one molecule's ligand exchanges in r²SCAN+rVV10 released this share of a whole cycle's measured heat, which includes the film's condensation: 72% for Al₂O₃. These checks, and any counts of repeated searches, are from calculations in our DFT code, another code. On our DFT code's structures for 81 cases, VASP's barriers and energies differed from that code's by a mean 0.016 eV in r²SCAN+rVV10 (1.4% of their mean size), by 0.009 eV or less in HSE06-D3(BJ) and RPBE (under 1%), and by 0.031 eV in rev-vdW-DF2 (3%). In the 38 quickest of 64 cases that were repeated whole, r²SCAN+rVV10's values differed by a median 0.013 eV (1%). But three of those searches ended with another path or site, and had values up to fourfold, or 1.5 eV, apart.", "In 97 random steps of this kind, searched with one potential, a second search with twice the tries found a path more than 0.1 eV lower, or one with no barrier, in 16, where barriers averaged 0.9 eV. Three slower ones hadn't ended, and neither search can find a mechanism that wasn't among its routes.", "In our DFT code, a finer k-mesh moved barriers and reaction energies by under 0.01 eV on average (under 1%), and by 0.17 eV at most.", "Energies are electronic ones, extrapolated to no smearing, with no zero-point, thermal or entropy terms and no spin–orbit coupling. They hold for this slab and coverage, and the slab's size wasn't varied for this case."], "doubts": ["Some of these results are doubtful; see the notes after them."], "reacting_bonds": {"site_and_mechanism": "at the grafted Ge, with the molecule's proton passed on by an OH bonded to one Si", "bonds_to_form": ["Ge112–O137", "H138–O97", "H108–O123"], "bonds_to_break": ["O137–H138", "O97–H108", "Ge112–O123"]}, "outcome": "One saddle was found on the path. The path's largest rise is from the adsorbed complex to the products apart.", "values": [{"quantity": "barrier", "definition": "The energy of the saddle less that of the adsorbed complex. The path itself starts 0.44 eV above the latter, and no barrier between those two was calculated.", "eV": {"r²SCAN+rVV10": 0.82, "CCSD(T) on a cluster": 1.19, "HSE06-D3(BJ)": 1.02, "rev-vdW-DF2": 0.87, "RPBE": 1.15, "ωB97M-V on a cluster": 1.06}, "agreement": "The slab's 3 methods with dispersion span 0.20 eV, or 24% of r²SCAN+rVV10's value.", "zero_point_term_to_add_eV": {"r²SCAN+rVV10": -0.11}}, {"quantity": "saddle's energy from the gas", "definition": "The energy of the saddle less that of the reactants apart. It's negative where the saddle lies below the gas's level.", "eV": {"r²SCAN+rVV10": 0.04, "CCSD(T) on a cluster": 0.45, "HSE06-D3(BJ)": 0.27, "rev-vdW-DF2": 0.15, "RPBE": 0.72, "ωB97M-V on a cluster": 0.32}, "agreement": "The slab's 3 methods with dispersion agree on the sign, and span 0.23 eV. RPBE, without dispersion, has the same sign as r²SCAN+rVV10.", "zero_point_term_to_add_eV": {"r²SCAN+rVV10": 0.02}}, {"quantity": "reverse barrier", "definition": "The energy of the saddle less that of the path's end.", "eV": {"r²SCAN+rVV10": 0.58, "CCSD(T) on a cluster": 0.9, "HSE06-D3(BJ)": 0.78, "rev-vdW-DF2": 0.6, "RPBE": 0.96, "ωB97M-V on a cluster": 0.82}, "agreement": "The slab's 3 methods with dispersion span 0.20 eV, or 34% of r²SCAN+rVV10's value.", "zero_point_term_to_add_eV": {"r²SCAN+rVV10": -0.1}}, {"quantity": "largest rise", "definition": "Each method's own largest rise from one state to a later one, between the reactants and the products, among the states that it calculated. In r²SCAN+rVV10 it's from the adsorbed complex to the products apart.", "eV": {"r²SCAN+rVV10": 1.13, "CCSD(T) on a cluster": 1.19, "HSE06-D3(BJ)": 1.08, "rev-vdW-DF2": 1.1, "RPBE": 1.15, "ωB97M-V on a cluster": 1.1}, "agreement": "The slab's 3 methods with dispersion span 0.05 eV, or 4% of r²SCAN+rVV10's value.", "zero_point_term_to_add_eV": {"r²SCAN+rVV10": -0.06}}, {"quantity": "adsorption energy", "definition": "The energy of the adsorbed complex less that of the reactants apart. It's negative where the gas binds, before it reacts. Only places near the reacting sites were searched.", "eV": {"r²SCAN+rVV10": -0.77, "CCSD(T) on a cluster": -0.74, "HSE06-D3(BJ)": -0.75, "rev-vdW-DF2": -0.72, "RPBE": -0.43, "ωB97M-V on a cluster": -0.74}, "agreement": "The slab's 3 methods with dispersion agree on the sign, and span 0.05 eV, or 6% of r²SCAN+rVV10's value. RPBE, without dispersion, has the same sign as r²SCAN+rVV10.", "zero_point_term_to_add_eV": {"r²SCAN+rVV10": 0.12}}, {"quantity": "reaction energy", "definition": "The energy of the products apart less that of the reactants apart. It's negative where the step releases energy. The surface after was relaxed from this path's end, and may not be in its lowest form.", "eV": {"r²SCAN+rVV10": 0.36, "CCSD(T) on a cluster": 0.39, "HSE06-D3(BJ)": 0.33, "rev-vdW-DF2": 0.38, "RPBE": -0.07, "ωB97M-V on a cluster": 0.36}, "agreement": "The slab's 3 methods with dispersion agree on the sign, and span 0.05 eV, or 14% of r²SCAN+rVV10's value. RPBE, without dispersion, has the opposite sign to r²SCAN+rVV10.", "zero_point_term_to_add_eV": {"r²SCAN+rVV10": 0.06}}, {"quantity": "reaction energy to the lowest product found", "definition": "The same equation's energy, to the lowest product of a separate search over sites and conformers, which a learned potential proposed and DFT relaxed. No path to that product was calculated. This case's series take this value. Its route or site, before it relaxed: at the grafted Ge, with the molecule's hydrogen going straight to the OEt. In it Ge112 is bonded to O131, O104, O115 and O137; O137 is bonded to H139 and Ge112.", "eV": {"r²SCAN+rVV10": 0.14, "HSE06-D3(BJ)": 0.15, "rev-vdW-DF2": 0.16, "RPBE": -0.24}, "agreement": "The slab's 3 methods with dispersion agree on the sign, and span 0.02 eV, or 14% of r²SCAN+rVV10's value. RPBE, without dispersion, has the opposite sign to r²SCAN+rVV10."}, {"quantity": "reaction energy before anything leaves", "definition": "The energy of the path's end less that of the reactants apart.", "eV": {"r²SCAN+rVV10": -0.54, "CCSD(T) on a cluster": -0.45, "HSE06-D3(BJ)": -0.51, "rev-vdW-DF2": -0.46, "RPBE": -0.24, "ωB97M-V on a cluster": -0.5}, "agreement": "The slab's 3 methods with dispersion agree on the sign, and span 0.08 eV, or 15% of r²SCAN+rVV10's value. RPBE, without dispersion, has the same sign as r²SCAN+rVV10.", "zero_point_term_to_add_eV": {"r²SCAN+rVV10": 0.12}}, {"quantity": "desorption energy of what leaves", "definition": "The energy of the products apart less that of the path's end. It includes the surface's relaxation afterwards, and no barrier to it was searched for.", "eV": {"r²SCAN+rVV10": 0.9, "CCSD(T) on a cluster": 0.85, "HSE06-D3(BJ)": 0.83, "rev-vdW-DF2": 0.84, "RPBE": 0.17, "ωB97M-V on a cluster": 0.85}, "agreement": "The slab's 3 methods with dispersion agree on the sign, and span 0.07 eV, or 8% of r²SCAN+rVV10's value. RPBE, without dispersion, has the same sign as r²SCAN+rVV10.", "zero_point_term_to_add_eV": {"r²SCAN+rVV10": -0.06}}], "rate_constants": {"about": "log₁₀ of rates in s⁻¹ over one saddle at one site, by harmonic transition-state theory. Each takes its method's energies, and r²SCAN+rVV10's quantum vibrations of the atoms that the zero-point terms cover, with those under 50 cm⁻¹ raised to that. The spread is that of the methods with dispersion. It isn't the whole error, since tunnelling, other paths, anharmonic motion and the other atoms' entropy are left out. None is given where a barrier is too low for the theory, or from a molecule that the method binds by under 3kT. They haven't been checked against measurements, and aren't rates of growth or etching.", "tables": [{"of": "From the gas over the saddle. It's for a free site and an ideal gas at 1 Torr, and holds while adsorbed molecules mostly desorb again. None is given where they would mostly fill the site. The products lie above this saddle, so the whole step can be far slower.", "rates": [{"celsius": 100, "log10_per_second": {"r²SCAN+rVV10": 0.6, "CCSD(T) on a cluster": -4.9, "HSE06-D3(BJ)": -2.5, "rev-vdW-DF2": -0.8, "RPBE": -8.5, "ωB97M-V on a cluster": -3.1}, "spread_in_decades": 5.5}, {"celsius": 200, "log10_per_second": {"r²SCAN+rVV10": 0.6, "CCSD(T) on a cluster": -3.7, "HSE06-D3(BJ)": -1.9, "rev-vdW-DF2": -0.5, "RPBE": -6.6, "ωB97M-V on a cluster": -2.3}, "spread_in_decades": 4.3}, {"celsius": 300, "log10_per_second": {"r²SCAN+rVV10": 0.6, "CCSD(T) on a cluster": -3.0, "HSE06-D3(BJ)": -1.4, "rev-vdW-DF2": -0.3, "RPBE": -5.4, "ωB97M-V on a cluster": -1.8}, "spread_in_decades": 3.6}, {"celsius": 400, "log10_per_second": {"r²SCAN+rVV10": 0.6, "CCSD(T) on a cluster": -2.5, "HSE06-D3(BJ)": -1.1, "rev-vdW-DF2": -0.2, "RPBE": -4.5, "ωB97M-V on a cluster": -1.5}, "spread_in_decades": 3.1}]}, {"of": "From the adsorbed complex over the saddle. The molecule can desorb instead, so this doesn't rank gases by how readily they react. The products lie above this saddle, so the whole step can be far slower.", "rates": [{"celsius": 100, "log10_per_second": {"r²SCAN+rVV10": 2.3, "CCSD(T) on a cluster": -2.7, "HSE06-D3(BJ)": -0.4, "rev-vdW-DF2": 1.6, "RPBE": -2.2, "ωB97M-V on a cluster": -0.9}, "spread_in_decades": 5.0}, {"celsius": 200, "log10_per_second": {"r²SCAN+rVV10": 4.3, "CCSD(T) on a cluster": 0.3, "HSE06-D3(BJ)": 2.1, "rev-vdW-DF2": 3.7, "RPBE": 0.7, "ωB97M-V on a cluster": 1.7}, "spread_in_decades": 4.0}, {"celsius": 300, "log10_per_second": {"r²SCAN+rVV10": 5.5, "CCSD(T) on a cluster": 2.3, "HSE06-D3(BJ)": 3.7, "rev-vdW-DF2": 5.1, "RPBE": 2.6, "ωB97M-V on a cluster": 3.4}, "spread_in_decades": 3.2}, {"celsius": 400, "log10_per_second": {"r²SCAN+rVV10": 6.4, "CCSD(T) on a cluster": 3.6, "HSE06-D3(BJ)": 4.9, "rev-vdW-DF2": 6.0, "RPBE": 3.9, "ωB97M-V on a cluster": 4.6}, "spread_in_decades": 2.8}]}, {"of": "Backwards from the path's end over the saddle. The molecule can desorb instead, so this doesn't rank gases by how readily they react.", "rates": [{"celsius": 100, "log10_per_second": {"r²SCAN+rVV10": 5.3, "CCSD(T) on a cluster": 1.0, "HSE06-D3(BJ)": 2.6, "rev-vdW-DF2": 5.0, "RPBE": 0.3, "ωB97M-V on a cluster": 2.2}, "spread_in_decades": 4.3}, {"celsius": 200, "log10_per_second": {"r²SCAN+rVV10": 6.6, "CCSD(T) on a cluster": 3.2, "HSE06-D3(BJ)": 4.5, "rev-vdW-DF2": 6.4, "RPBE": null, "ωB97M-V on a cluster": 4.1}, "spread_in_decades": 3.4}, {"celsius": 300, "log10_per_second": {"r²SCAN+rVV10": 7.5, "CCSD(T) on a cluster": 4.7, "HSE06-D3(BJ)": 5.7, "rev-vdW-DF2": 7.3, "RPBE": null, "ωB97M-V on a cluster": 5.4}, "spread_in_decades": 2.8}, {"celsius": 400, "log10_per_second": {"r²SCAN+rVV10": 8.1, "CCSD(T) on a cluster": 5.7, "HSE06-D3(BJ)": 6.6, "rev-vdW-DF2": 7.9, "RPBE": null, "ωB97M-V on a cluster": 6.3}, "spread_in_decades": 2.4}]}]}, "notes": ["HSE06-D3(BJ)'s exact exchange is on VASP's coarser grid (PRECFOCK = Fast). "], "states": {"about": "All of these are r²SCAN+rVV10's, unless a key names another method. An atom's number is its place in the cell, and a bonded neighbour is any atom within about 1.3 times the sum of the covalent radii, which at a saddle can be a mere contact. Energies count from the surface before the step, with any arriving gas far away. An imaginary wavenumber is from DFT's curvature along a direction that the optimiser's model gave, so its size is roughly a lower limit. Stiff vibrations are the harmonic ones above 1300 cm⁻¹, of the atoms around the reacting bonds alone. A slab's gap and edges are those of the whole thin slab at its k-points, surface states and underside included, so they aren't the material's own. Where a molecule has no bound empty level, its LUMO is a state of its box. The dipole is the whole cell's, and is positive where its positive end is on top. Bader's charges are from VASP's smooth valence density, in basins that critic2 found, and in tests lay up to 0.23 e from those of our DFT code (about 6% of Si's, and 10% of H's). ", "in_order": [{"state": "the surface before the step", "is": "a minimum", "lengths_Å": {"H108–O123": 4.74, "O97–H108": 0.97, "Ge112–O123": 1.76}, "bonded_neighbours_Å": {"O97": "H108 0.97, Si73 1.62", "H108": "O97 0.97", "Ge112": "O131 1.75, O104 1.76, O115 1.76, O123 1.76", "O123": "C122 1.46, Ge112 1.76"}, "bader_charges_e": {"O97": -1.49, "H108": 0.69, "Ge112": 2.45, "O123": -1.17}, "gap_eV": {"r²SCAN+rVV10": 5.98, "HSE06-D3(BJ)": 7.06}, "band_edges_from_the_vacuum_eV": {"r²SCAN+rVV10": {"highest_filled": -7.25, "lowest_empty": -1.27}, "HSE06-D3(BJ)": {"highest_filled": -8.11, "lowest_empty": -1.05}}, "dipole_e_Å": 0.31}, {"state": "the arriving gas", "is": "a molecule of H₂O", "lengths_Å": {"O137–H138": 0.96}, "stiff_vibrations_per_cm": [1629, 3778, 3882], "bonded_neighbours_Å": {"O137": "H138 0.96, H139 0.96", "H138": "O137 0.96"}, "bader_charges_e": {"O137": -1.25, "H138": 0.62}, "homo_lumo_gap_eV": {"r²SCAN+rVV10": 7.19, "HSE06-D3(BJ)": 7.95}}, {"state": "the adsorbed complex", "is": "a minimum off the path, the lowest that was found with the gas whole, which may lie at another site", "energy_eV": -0.77, "lengths_Å": {"O137–H138": 0.98, "O137–H103": 1.62, "H138–O105": 1.82}, "bonded_neighbours_Å": {"H103": "O100 1.01", "O105": "H109 0.98, Si82 1.62", "O137": "H139 0.97, H138 0.98", "H138": "O137 0.98"}, "bader_charges_e": {"H103": 0.68, "O105": -1.48, "O137": -1.33, "H138": 0.68, "sum over the atoms from the gas": 0.02}, "gap_eV": {"r²SCAN+rVV10": 6.03, "HSE06-D3(BJ)": 7.18}, "dipole_e_Å": 0.28}, {"state": "the path's start", "is": "a minimum", "energy_eV": -0.33, "lengths_Å": {"Ge112–O137": 3.78, "H138–O97": 1.89, "H108–O123": 2.42, "O137–H138": 0.97, "O97–H108": 0.97, "Ge112–O123": 1.77}}, {"state": "the saddle", "is": "a saddle", "energy_eV": 0.04, "lengths_Å": {"Ge112–O137": 1.96, "H138–O97": 1.41, "H108–O123": 1.21, "O137–H138": 1.06, "O97–H108": 1.21, "Ge112–O123": 1.97}, "angles_deg": {"H138–O137–Ge112": 111, "O123–Ge112–O137": 81, "O137–H138–O97": 160, "H108–O97–H138": 81, "O97–H108–O123": 162, "Ge112–O123–H108": 107}, "imaginary_wavenumber_per_cm": 489, "bonded_neighbours_Å": {"O97": "H108 1.21, Si73 1.60", "H108": "O123 1.21, O97 1.21", "Ge112": "O104 1.76, O115 1.76, O131 1.78, O137 1.96, O123 1.97", "O123": "H108 1.21, C122 1.46, Ge112 1.97", "O137": "H139 0.98, H138 1.06, Ge112 1.96", "H138": "O137 1.06"}, "bader_charges_e": {"O97": -1.5, "H108": 0.65, "Ge112": 2.51, "O123": -1.18, "O137": -1.34, "H138": 0.69}, "gap_eV": {"r²SCAN+rVV10": 5.19, "HSE06-D3(BJ)": 6.27}, "dipole_e_Å": 0.24}, {"state": "the path's end", "is": "a minimum", "energy_eV": -0.54, "lengths_Å": {"Ge112–O137": 1.77, "H138–O97": 0.99, "H108–O123": 0.98, "O137–H138": 1.64, "O97–H108": 1.85, "Ge112–O123": 3.25}, "bonded_neighbours_Å": {"O97": "H138 0.99, Si73 1.61", "H108": "O123 0.98", "Ge112": "O115 1.74, O131 1.75, O104 1.76, O137 1.77", "O123": "H108 0.98, C122 1.43", "O137": "H139 0.98, Ge112 1.77", "H138": "O97 0.99"}, "bader_charges_e": {"O97": -1.52, "H108": 0.67, "Ge112": 2.48, "O123": -1.23, "O137": -1.3, "H138": 0.7}, "gap_eV": {"r²SCAN+rVV10": 5.37, "HSE06-D3(BJ)": 6.46}, "dipole_e_Å": 0.14}, {"state": "the surface after the step", "is": "a minimum", "lengths_Å": {"Ge112–O137": 1.76, "H138–O97": 0.98, "O137–H138": 1.69}, "stiff_vibrations_per_cm": [3370, 3515], "bonded_neighbours_Å": {"O97": "H138 0.98, Si73 1.60", "Ge112": "O115 1.74, O131 1.75, O137 1.76, O104 1.77", "O137": "H139 0.98, Ge112 1.76", "H138": "O97 0.98"}, "bader_charges_e": {"O97": -1.54, "Ge112": 2.47, "O137": -1.34, "H138": 0.72}, "gap_eV": {"r²SCAN+rVV10": 5.59, "HSE06-D3(BJ)": 6.69}, "band_edges_from_the_vacuum_eV": {"r²SCAN+rVV10": {"highest_filled": -7.16, "lowest_empty": -1.57}, "HSE06-D3(BJ)": {"highest_filled": -8.04, "lowest_empty": -1.35}}, "dipole_e_Å": 0.03}, {"state": "the leaving gas", "is": "a molecule of C₂H₆O", "lengths_Å": {"H108–O123": 0.96}, "bonded_neighbours_Å": {"H108": "O123 0.96", "O123": "H108 0.96, C122 1.43"}, "bader_charges_e": {"H108": 0.61, "O123": -1.18}, "homo_lumo_gap_eV": {"r²SCAN+rVV10": 6.29, "HSE06-D3(BJ)": 6.94}}]}, "structures": {"about": "Positions in Å of the reacting groups and the atoms that hold them, with the vacuum along +z. The slab is periodic in its plane, so two bonded atoms may be printed a cell apart. The minima and saddles are r²SCAN+rVV10's.", "the path's start": "Si73 4.85 7.41 12.36; O97 4.78 8.00 13.88; O104 5.04 11.60 14.24; H108 4.26 8.81 14.03; Ge112 4.09 11.73 15.70; O115 3.01 13.12 15.69; C121 2.00 8.28 16.33; C122 2.84 9.46 16.76; O123 3.09 10.27 15.58; H124 2.52 7.68 15.59; H125 1.05 8.62 15.90; H126 1.78 7.65 17.20; H127 2.33 10.07 17.51; H128 3.81 9.14 17.16; O131 5.06 11.82 17.13; O137 6.32 8.70 16.14; H138 5.84 8.26 15.42; H139 7.20 8.82 15.75", "the saddle": "Si73 4.86 7.44 12.39; O97 4.83 8.03 13.88; O104 4.85 11.55 14.17; H108 4.10 8.81 14.44; Ge112 5.08 10.82 15.75; O115 4.00 11.33 17.04; C121 2.00 7.85 15.71; C122 3.06 8.75 16.31; O123 3.64 9.57 15.26; H124 2.42 7.16 14.98; H125 1.22 8.44 15.22; H126 1.53 7.26 16.50; H127 2.65 9.43 17.05; H128 3.85 8.15 16.77; O131 6.53 11.66 16.36; O137 6.15 9.19 15.56; H138 5.75 8.57 14.79; H139 7.10 9.28 15.39", "the path's end": "Si73 4.85 7.39 12.40; O97 4.65 7.93 13.91; O104 4.95 11.61 14.25; H108 3.35 9.00 14.65; Ge112 5.81 11.06 15.68; O115 4.79 11.18 17.08; C121 1.56 7.79 16.15; C122 2.57 8.88 16.46; O123 2.93 9.62 15.28; H124 1.98 7.06 15.46; H125 0.66 8.21 15.70; H126 1.28 7.27 17.07; H127 2.16 9.62 17.16; H128 3.48 8.47 16.91; O131 7.23 12.04 15.99; O137 6.21 9.35 15.47; H138 5.33 8.42 14.44; H139 7.13 9.17 15.20"}, "notes_on_the_results": {"doubts": ["The path's start lies 0.44 eV above the adsorbed complex. No path up to it was converged, so a higher saddle may lie there. Or a much easier way may start from that complex."]}, "run_times": ["search for the lowest product with the learned potential PET-MAD and D3(BJ), 2 runs (139 to 145 atoms): 633 to 729 s each on 16 vCPUs (AMD EPYC, Intel Xeon).", "first guesses at the step's saddles with the learned potential PET-MAD and D3(BJ), 2 runs (139 to 145 atoms): 567 to 737 s each on 16 vCPUs (AMD EPYC).", "relaxations with a learned potential, and not DFT, 3 runs (130 to 139 atoms): 25 to 94 s each on one shared H100.", "checks of the proposed structures with the learned potential PET-MAD and D3(BJ), 3 runs (139 to 145 atoms): 53 to 1,678 s each on 8 vCPUs (AMD EPYC, Intel Xeon).", "search for the step's paths with the learned potential PET-MAD and D3(BJ) (139 atoms): 7,468 s on 16 vCPUs (AMD EPYC).", "searches for saddles and their ends with a learned potential, and not DFT, 3 runs (139 atoms): 36 to 115 s each on one shared H100.", "single points of a molecule or a capped cluster in HSE06-D3(BJ), ωB97M-V, r²SCAN+rVV10, in a triple-zeta basis, in PySCF, 4 runs (3 to 21 atoms): 15 to 150 s each on 8 vCPUs (AMD EPYC, Intel Xeon).", "CCSD(T) of a molecule or a capped cluster in a triple-zeta basis, with MP2 in a quadruple-zeta one, in PySCF, 5 runs (15 to 24 atoms): 332 to 2,818 s each on 16 vCPUs (AMD EPYC).", "CCSD(T) of a molecule or a capped cluster in a triple-zeta basis, with MP2 in a quadruple-zeta one, in PySCF, 2 runs (3 to 9 atoms): 9 to 27 s each on 8 vCPUs (AMD EPYC, Intel Xeon).", "single points of a molecule or a capped cluster in HSE06-D3(BJ), ωB97M-V, r²SCAN+rVV10, in a triple-zeta basis, in PySCF, 3 runs (24 atoms): 126 to 145 s each on 16 vCPUs (AMD EPYC)."]}